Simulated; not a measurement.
{"material": "Cu(111) on CaWO₄(001) (scheelite structure)", "family": "metal films on oxides and halides", "design": {"metal": "Cu(111)", "substrate": "CaWO4(001)"}, "interface": "Cu(111) on CaWO₄(001) (scheelite structure)", "metal_structure": "fcc", "model": "A clean film on a clean face, at 0 K. It is strained to a common cell with at least six of its atoms to a layer, and never to a smaller one or a multiple of that, even where the two lattices match, so it usually meets the face at many different sites. The work of adhesion is the work to part them, or twice the metal's surface energy if that is less. The contact angle follows from it by the Young–Dupré equation.", "method": "r²SCAN+rVV10 with PAW at 450 eV, in the DFT code. The learned potential PET-MAD searched for the face's reconstruction and the film's placing, and DFT relaxed the lowest that it found, with the ceramic's lower half held and the film's outer layers rigid. There is no dipole correction. Each material's crystal and surface energy, and an insulator's band edges, were calculated once beforehand, and aren't among this design's timed runs.", "check_against_measurements": {"summary": "The work of adhesion was compared with published wetting, mostly read at second hand (Harding 1970, Ogino 1973, Li 1992, Gladkikh 2015, and others). Nearly all is of liquid drops, whose works were divided by 0.78, the median ratio of the liquids' measured tensions to the calculated surface energies. On 46 pairs, changes were 0.73 J/m² off, against 0.84 for predicting none, but changes of substrate alone were no better than predicting none, and Fe, Co and Ni on silica came out about 1 J/m² too low. So the least change is supported only for a change of metal. A single contact angle, fitted to all pairs, does better, at 0.60. Pairs that reacted in the laboratory were left out, though some are allowed here, such as Ti on MgO. The angle was not scored, and the height and the barrier are unchecked. Three pairs that were found later, on Y₂O₃ and BaTiO₃, were missed by 0.4 to 0.6 J/m², and leave those figures nearly as they are. Only 16 of the listed crystals were compared, so the rest are unchecked, as are films of Sb, Bi and compounds.", "properties": {"work of adhesion": {"bar": "missed, with an error in a change of 0.73 J/m² where at most 0.45 was allowed, and 73% of signs right where 80% were needed", "least_change_taken_as_resolved": "0.8 J/m²"}}, "failed": {"a work of adhesion's change between two substrates": "an error in a change of 0.68 J/m², against a bar of 0.45 and 0.60 for predicting no change"}}, "warnings": ["There is no Hubbard U, and no spin unless the metal is a magnet, so electrons that pass to the oxide's cations are poorly described."], "work_of_adhesion_J_per_m2": 0.52, "work_to_part_J_per_m2": 0.52, "work_to_part_before_sides_relax_J_per_m2": 0.58, "work_to_part_by_PET_MAD_J_per_m2": 0.29, "given_back_as_sides_relax_J_per_m2": {"film": 0.02, "ceramic": 0.04}, "contact_angle_degrees": 136, "metal_surface_energy_J_per_m2": 1.85, "ceramic_surface_energy_mean_of_both_faces_J_per_m2": 0.75, "first_layer_above_highest_ceramic_atom_angstrom": 2.26, "first_layer_to_nearest_ceramic_atom": {"Cu–O": {"least_angstrom": 2.29, "mean_angstrom": 2.75, "film_atoms": 15, "film_atoms_near_the_least": 6, "near_means_within_angstrom": 0.35}, "Cu–Ca": {"least_angstrom": 3.24, "mean_angstrom": 3.79, "film_atoms": 15, "film_atoms_near_the_least": 7, "near_means_within_angstrom": 0.35}, "Cu–W": {"least_angstrom": 3.42, "mean_angstrom": 3.95, "film_atoms": 15, "film_atoms_near_the_least": 5, "near_means_within_angstrom": 0.35}}, "in_the_top_angstrom_of_a_cell_of_the_bare_face": "2 O", "area_angstrom2": 81.6, "film_principal_strains": [0.015, -0.0234], "angle_as_laid_between_film_shortest_in_plane_bond_and_face_shortest_repeat_degrees": 15.9, "k_mesh": [4, 3, 1], "electron_barrier_with_HSE06_edges_eV": 1.26, "ceramic_HSE06_gap_on_its_mesh_eV": 5.69, "barrier_range_over_the_middle_atoms_eV": 0.19, "barrier_definition": "The bulk's HSE06 conduction edge, lined up on the electrostatic potential at the slab's middle atoms, less the slab's r²SCAN+rVV10 Fermi level. The range is the span of those atoms' line-ups. That span is between single sites of a thin, relaxed slab, and isn't the mean's error. In 173 test designs the innermost atoms alone moved the mean by at most about 0.25 eV.", "bulk_HSE06_and_r2SCAN_edges_seconds_on_16_CPUs": 57, "crystals": ["CaWO₄ is indexed in I41/a, with a = 5.217 Å, c = 11.261 Å, as DFT relaxed it. It started from the Crystallography Open Database's entry 9009627, which PET-MAD relaxed first."], "structure_relaxed_by_PET_MAD": {"cell_angstrom": [[5.217, 5.217, 0.0], [-5.217, 10.433, 0.0], [0.0, 0.0, 29.758]], "elements": ["O", "O", "O", "O", "O", "O", "Ca", "Ca", "Ca", "W", "W", "W", "O", "O", "O", "O", "O", "O", "O", "O", "O", "O", "O", "O", "Ca", "Ca", "Ca", "W", "W", "W", "O", "O", "O", "O", "O", "O", "O", "O", "O", "O", "O", "O", "Ca", "Ca", "Ca", "W", "W", "W", "O", "O", "O", "O", "O", "O", "O", "O", "O", "O", "O", "O", "Ca", "Ca", "Ca", "W", "W", "W", "O", "O", "O", "O", "O", "O", "Cu", "Cu", "Cu", "Cu", "Cu", "Cu", "Cu", "Cu", "Cu", "Cu", "Cu", "Cu", "Cu", "Cu", "Cu", "Cu", "Cu", "Cu", "Cu", "Cu", "Cu", "Cu", "Cu", "Cu", "Cu", "Cu", "Cu", "Cu", "Cu", "Cu", "Cu", "Cu", "Cu", "Cu", "Cu", "Cu", "Cu", "Cu", "Cu", "Cu", "Cu", "Cu", "Cu", "Cu", "Cu", "Cu", "Cu", "Cu", "Cu", "Cu", "Cu", "Cu", "Cu", "Cu", "Cu", "Cu", "Cu", "Cu", "Cu", "Cu"], "positions_angstrom": [[-1.148, 11.318, 5.5], [4.069, 6.101, 5.5], [-1.148, 6.101, 5.5], [1.153, 4.341, 5.501], [1.153, 9.557, 5.501], [-4.063, 9.557, 5.501], [2.61, 2.612, 6.505], [2.61, 7.829, 6.505], [-2.606, 7.829, 6.505], [0.002, 0.004, 6.503], [0.002, 5.221, 6.503], [0.002, 10.437, 6.503], [-0.913, 14.364, 7.402], [-0.913, 3.931, 7.402], [-0.913, 9.147, 7.402], [0.915, 1.295, 7.402], [0.915, 6.512, 7.402], [0.915, 11.728, 7.402], [-1.743, 11.683, 8.287], [3.473, 6.466, 8.287], [-1.743, 6.466, 8.287], [1.745, 3.975, 8.285], [1.745, 9.191, 8.285], [-3.472, 9.191, 8.285], [0.001, 2.611, 9.237], [0.001, 7.827, 9.237], [0.001, 13.044, 9.237], [-2.607, 10.436, 9.245], [2.61, 5.219, 9.245], [-2.607, 5.219, 9.245], [3.867, 4.403, 10.221], [-1.349, 4.403, 10.221], [-1.349, 9.62, 10.221], [-3.867, 11.247, 10.221], [1.349, 6.03, 10.221], [1.349, 11.247, 10.221], [1.349, 3.418, 11.179], [1.358, 8.645, 11.158], [-3.882, 8.642, 11.175], [-1.358, 12.224, 11.161], [3.868, 7.017, 11.178], [-1.332, 7.01, 11.175], [-0.005, 0.004, 12.071], [0.01, 5.218, 12.071], [0.001, 10.436, 12.058], [2.607, 2.597, 12.13], [2.615, 7.846, 12.127], [-2.605, 7.83, 12.111], [-3.467, 11.79, 13.11], [1.743, 6.616, 13.116], [1.773, 11.822, 13.119], [3.482, 3.828, 13.116], [-1.742, 3.871, 13.104], [-1.766, 9.055, 13.118], [0.902, 3.91, 14.005], [0.885, 9.176, 13.96], [-4.4, 9.177, 14.063], [-0.875, 11.702, 13.968], [4.33, 6.532, 14.007], [-0.806, 6.483, 14.061], [-2.605, 10.397, 14.918], [2.615, 5.22, 14.916], [-2.599, 5.254, 14.911], [0.009, 2.612, 14.874], [0.098, 7.825, 14.853], [-0.084, 13.052, 14.859], [1.182, 1.738, 15.892], [1.372, 7.104, 15.868], [1.091, 12.233, 15.912], [-1.352, 13.783, 15.879], [-1.164, 3.489, 15.887], [-1.069, 8.646, 15.916], [2.609, 20.89, 18.182], [-0.89, 17.385, 18.163], [1.869, 23.285, 18.005], [0.89, 19.188, 18.157], [-1.569, 19.805, 17.979], [-3.991, 20.508, 18.14], [0.155, 21.55, 18.133], [-2.227, 22.225, 18.156], [-4.609, 22.946, 18.051], [-0.596, 24.061, 18.039], [-2.977, 24.78, 18.148], [-0.141, 15.01, 18.132], [-1.225, 26.498, 18.139], [1.575, 16.764, 17.977], [3.358, 18.503, 18.003], [3.648, 19.877, 20.164], [0.176, 16.416, 20.149], [-2.299, 17.118, 20.16], [1.924, 18.138, 20.109], [-0.539, 18.839, 20.147], [-2.96, 19.508, 20.108], [1.194, 20.583, 20.185], [-1.239, 21.244, 20.155], [-3.684, 21.962, 20.163], [0.484, 23.028, 20.109], [-1.933, 23.701, 20.146], [-4.363, 24.387, 20.146], [-0.205, 25.434, 20.147], [-2.64, 26.165, 20.149], [-0.876, 27.9, 20.113], [-0.57, 13.653, 22.202], [1.168, 15.392, 22.202], [-1.266, 16.087, 22.202], [2.907, 17.13, 22.202], [0.473, 17.826, 22.202], [-1.962, 18.522, 22.202], [2.212, 19.565, 22.202], [-0.223, 20.26, 22.202], [-2.657, 20.956, 22.202], [1.516, 21.999, 22.202], [-0.918, 22.695, 22.202], [-3.353, 23.39, 22.202], [0.821, 24.434, 22.202], [-1.614, 25.129, 22.202], [0.125, 26.868, 22.202], [2.56, 20.956, 24.258], [-0.918, 17.478, 24.258], [1.864, 23.39, 24.258], [0.821, 19.217, 24.258], [-1.614, 19.913, 24.258], [-4.048, 20.608, 24.258], [0.125, 21.652, 24.258], [-2.309, 22.347, 24.258], [-4.744, 23.043, 24.258], [-0.57, 24.086, 24.258], [-3.005, 24.781, 24.258], [-0.223, 15.044, 24.258], [-1.266, 26.52, 24.258], [1.516, 16.783, 24.258], [3.255, 18.522, 24.258]]}, "structure_relaxed_by_DFT": {"cell_angstrom": [[5.217, 5.217, 0.0], [-5.217, 10.433, 0.0], [0.0, 0.0, 29.758]], "elements": ["O", "O", "O", "O", "O", "O", "Ca", "Ca", "Ca", "W", "W", "W", "O", "O", "O", "O", "O", "O", "O", "O", "O", "O", "O", "O", "Ca", "Ca", "Ca", "W", "W", "W", "O", "O", "O", "O", "O", "O", "O", "O", "O", "O", "O", "O", "Ca", "Ca", "Ca", "W", "W", "W", "O", "O", "O", "O", "O", "O", "O", "O", "O", "O", "O", "O", "Ca", "Ca", "Ca", "W", "W", "W", "O", "O", "O", "O", "O", "O", "Cu", "Cu", "Cu", "Cu", "Cu", "Cu", "Cu", "Cu", "Cu", "Cu", "Cu", "Cu", "Cu", "Cu", "Cu", "Cu", "Cu", "Cu", "Cu", "Cu", "Cu", "Cu", "Cu", "Cu", "Cu", "Cu", "Cu", "Cu", "Cu", "Cu", "Cu", "Cu", "Cu", "Cu", "Cu", "Cu", "Cu", "Cu", "Cu", "Cu", "Cu", "Cu", "Cu", "Cu", "Cu", "Cu", "Cu", "Cu", "Cu", "Cu", "Cu", "Cu", "Cu", "Cu", "Cu", "Cu", "Cu", "Cu", "Cu", "Cu"], "positions_angstrom": [[-1.148, 11.318, 5.5], [4.069, 6.101, 5.5], [-1.148, 6.101, 5.5], [1.153, 4.341, 5.501], [1.153, 9.557, 5.501], [-4.063, 9.557, 5.501], [2.61, 2.612, 6.505], [2.61, 7.829, 6.505], [-2.606, 7.829, 6.505], [0.002, 0.004, 6.503], [0.002, 5.221, 6.503], [0.002, 10.437, 6.503], [-0.913, 14.364, 7.402], [-0.913, 3.931, 7.402], [-0.913, 9.147, 7.402], [0.915, 1.295, 7.402], [0.915, 6.512, 7.402], [0.915, 11.728, 7.402], [-1.743, 11.683, 8.287], [3.473, 6.466, 8.287], [-1.743, 6.466, 8.287], [1.745, 3.975, 8.285], [1.745, 9.191, 8.285], [-3.472, 9.191, 8.285], [0.001, 2.611, 9.237], [0.001, 7.827, 9.237], [0.001, 13.044, 9.237], [-2.607, 10.436, 9.245], [2.61, 5.219, 9.245], [-2.607, 5.219, 9.245], [3.867, 4.403, 10.221], [-1.349, 4.403, 10.221], [-1.349, 9.62, 10.221], [-3.867, 11.247, 10.221], [1.349, 6.03, 10.221], [1.349, 11.247, 10.221], [1.383, 3.428, 11.107], [1.386, 8.653, 11.096], [-3.844, 8.65, 11.113], [-1.386, 12.214, 11.095], [3.834, 7.005, 11.106], [-1.372, 7.001, 11.11], [-0.004, 0.004, 12.068], [0.006, 5.217, 12.067], [0.001, 10.434, 12.061], [2.608, 2.599, 12.105], [2.611, 7.837, 12.103], [-2.607, 7.826, 12.099], [-3.507, 11.802, 13.059], [1.703, 6.612, 13.062], [1.722, 11.824, 13.074], [3.517, 3.824, 13.061], [-1.708, 3.852, 13.056], [-1.723, 9.046, 13.075], [0.942, 3.901, 13.876], [0.938, 9.144, 13.858], [-4.33, 9.156, 13.925], [-0.936, 11.725, 13.855], [4.28, 6.535, 13.88], [-0.889, 6.5, 13.917], [-2.604, 10.411, 14.905], [2.611, 5.216, 14.898], [-2.61, 5.241, 14.904], [0.005, 2.61, 14.74], [0.066, 7.812, 14.732], [-0.063, 13.054, 14.734], [1.14, 1.742, 15.787], [1.259, 7.019, 15.776], [1.065, 12.214, 15.808], [-1.262, 13.835, 15.783], [-1.128, 3.485, 15.783], [-1.056, 8.648, 15.816], [2.615, 20.902, 18.142], [-0.878, 17.401, 18.136], [1.903, 23.318, 18.028], [0.895, 19.188, 18.132], [-1.561, 19.842, 17.995], [-3.983, 20.526, 18.111], [0.175, 21.571, 18.084], [-2.226, 22.252, 18.118], [-4.632, 22.957, 18.061], [-0.568, 24.067, 18.039], [-2.972, 24.767, 18.11], [-0.156, 15.007, 18.089], [-1.223, 26.491, 18.107], [1.578, 16.743, 17.991], [3.337, 18.489, 18.018], [3.641, 19.88, 20.133], [0.167, 16.412, 20.126], [-2.297, 17.117, 20.138], [1.908, 18.142, 20.1], [-0.543, 18.843, 20.118], [-2.966, 19.52, 20.105], [1.192, 20.59, 20.15], [-1.235, 21.257, 20.127], [-3.677, 21.969, 20.141], [0.485, 23.027, 20.09], [-1.938, 23.709, 20.119], [-4.369, 24.397, 20.119], [-0.202, 25.446, 20.122], [-2.639, 26.16, 20.128], [-0.884, 27.898, 20.101], [-0.571, 13.648, 22.17], [1.168, 15.387, 22.17], [-1.267, 16.082, 22.17], [2.906, 17.126, 22.17], [0.472, 17.821, 22.17], [-1.962, 18.517, 22.17], [2.211, 19.56, 22.17], [-0.224, 20.256, 22.17], [-2.658, 20.951, 22.17], [1.515, 21.994, 22.17], [-0.919, 22.69, 22.17], [-3.354, 23.386, 22.17], [0.82, 24.429, 22.17], [-1.615, 25.124, 22.17], [0.124, 26.863, 22.17], [2.559, 20.951, 24.226], [-0.919, 17.474, 24.226], [1.863, 23.386, 24.226], [0.82, 19.212, 24.226], [-1.615, 19.908, 24.226], [-4.049, 20.603, 24.226], [0.124, 21.647, 24.226], [-2.31, 22.342, 24.226], [-4.745, 23.038, 24.226], [-0.571, 24.081, 24.226], [-3.006, 24.777, 24.226], [-0.224, 15.039, 24.226], [-1.267, 26.516, 24.226], [1.515, 16.778, 24.226], [3.254, 18.517, 24.226]]}, "run_times": ["search of a film's placings with PET-MAD (132 atoms): 144 s on 16 vCPUs (AMD EPYC).", "r²SCAN+rVV10 relaxation of a slab, 5 runs (60 to 132 atoms): 57 to 1,667 s each on 16 vCPUs (AMD EPYC, Intel Xeon).", "r²SCAN+rVV10 levels of a slab (132 atoms): 357 s on 16 vCPUs (AMD EPYC)."]}